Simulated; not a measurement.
{"formula": "Na4SnO3", "space_group": "Cc", "property": "Seebeck coefficient against doping and temperature", "of": {"carriers": "electrons"}, "method": {"name": "Boltzmann equation at a constant relaxation time, on r²SCAN's bands with spin–orbit coupling", "program": "The DFT code and BoltzTraP2 26.3.1", "known_error": "In our only tests with gaps over 1 eV in r²SCAN, on three oxides and TiCoSb, whose gaps reach 2.2 eV, it fell short of all 14 measured coefficients, typically by a third. Our checks add no k-points between the lines that a note describes, so a value can occasionally be off by several times what they show, above all where many bands cross near an edge, as in a supercell."}, "notes": ["Each mass is that of one parabolic band with as many electrons and the same conductivity or Seebeck coefficient.", "While one sign of carrier conducts, the coefficient depends on how the relaxation time changes with energy, and not on its length. The second set of values has scattering in proportion to the density of states, which in doped crystals missed measurements by more, nearly always falling short, and sometimes had the wrong sign.", "The highest power factor is sought among the dopings of 10¹⁷ to 10²¹ per cm³ that give the coefficient the carriers' own sign, and leave the Fermi level within 0.5 eV of the gap.", "Doping only moves the Fermi level in the static crystal's bands, which is crude at 10²¹ per cm³. Phonon drag and polarons are left out, and whether the crystal can be so doped or so heated isn't calculated.", "The remaining notes are on the crystal's structure and ground state.", "The gap in r²SCAN is typically 20 to 30% too narrow, by our tests."], "caution": "Some of these results are doubtful; see the notes after them.", "structure": {"cell": {"a": 5.785, "b": 16.627, "c": 5.852, "beta": 110.08}, "sites": [["Na", "4a", 0, 0.0338, 0], ["Na", "4a", 0.017, 0.4565, 0.0328], ["Na", "4a", 0.0184, 0.2467, 0.0049], ["Na", "4a", 0.4681, 0.3591, 0.0601], ["Sn", "4a", 0.0209, 0.3574, 0.5039], ["O", "4a", 0.222, 0.3396, 0.283], ["O", "4a", 0.2541, 0.4343, 0.7408], ["O", "4a", 0.2773, 0.0623, 0.7907]], "relaxed_in": "r²SCAN", "starting_structure": "a calculated one from the Materials Project"}, "values": {"net_doping_per_cm3": [1e+18, 1e+19, 1e+20, 1e+21], "seebeck_coefficient_microvolt_per_K": {"300 K": [-584, -386, -188, -39], "600 K": [-647, -449, -251, -83], "900 K": [-692, -493, -296, -119]}, "seebeck_coefficient_with_scattering_by_density_of_states_microvolt_per_K": {"300 K": [-580, -382, -184, -10], "600 K": [-630, -432, -233, -32], "900 K": [-658, -460, -260, -61]}, "seebeck_coefficient_by_axis_microvolt_per_K": {"best conducting": {"300 K": [-585, -387, -189, -37], "600 K": [-647, -449, -251, -75], "900 K": [-687, -489, -291, -108]}, "second": {"300 K": [-582, -384, -186, -34], "600 K": [-643, -444, -246, -76], "900 K": [-685, -487, -290, -112]}, "third": {"300 K": [-588, -390, -196, -305], "600 K": [-915, -718, -528, -293], "900 K": [-924, -725, -521, -267]}}, "conductivity_over_relaxation_time_1e18_per_ohm_m_s": {"300 K": [0.02, 0.2, 2.0, 18], "600 K": [0.019, 0.19, 1.9, 17], "900 K": [0.018, 0.18, 1.8, 15]}, "conductivity_over_relaxation_time_by_axis_1e18_per_ohm_m_s": {"best conducting": {"300 K": [0.037, 0.37, 3.7, 33], "600 K": [0.036, 0.36, 3.5, 31], "900 K": [0.033, 0.33, 3.2, 27]}, "second": {"300 K": [0.024, 0.24, 2.3, 19], "600 K": [0.022, 0.22, 2.2, 18], "900 K": [0.02, 0.2, 1.9, 16]}, "third": {"300 K": [0.00015, 0.0015, 0.015, 0.48], "600 K": [0.00036, 0.0037, 0.041, 1.8], "900 K": [0.0012, 0.012, 0.13, 2.7]}}, "fermi_level_above_the_conduction_band_bottom_eV": {"300 K": [-0.12, -0.06, 0.01, 0.2], "600 K": [-0.28, -0.16, -0.04, 0.18], "900 K": [-0.47, -0.29, -0.1, 0.15]}, "conductivity_mass_in_electron_masses": {"300 K": [1.4, 1.4, 1.4, 1.6], "600 K": [1.5, 1.5, 1.5, 1.7], "900 K": [1.6, 1.6, 1.6, 1.8]}, "seebeck_mass_in_electron_masses": {"300 K": [2.0, 2.0, 1.9, 1.3], "600 K": [1.6, 1.6, 1.6, 1.5], "900 K": [1.5, 1.5, 1.5, 1.5]}, "highest_power_factor_over_relaxation_time_1e10_W_per_m_K2_s": {"300 K": 7.2, "600 K": 14, "900 K": 23}, "doping_at_that_power_factor_per_cm3": {"300 K": 1e+20, "600 K": 3e+20, "900 K": 5e+20}, "seebeck_coefficient_at_that_power_factor_microvolt_per_K": {"300 K": -169, "600 K": -165, "900 K": -160}, "gap_of_these_bands_eV": 2.13}, "ground_state": {"method": "r²SCAN", "program": "dft", "energy_above_hull_meV_per_atom": 0, "magnetic_order": "none"}, "notes_on_the_results": {"notes": ["The bands have a gap of 2.13 eV, against a gap of 2.13 eV without spin–orbit coupling.", "Within 0.3 eV of their bottom, the conduction bands have minima at the zone-boundary point k = (0.5, 0.5, −0.5) (one valley), at a point near k = (0.01, 0.99, 0.31) (2 valleys, 0.23 eV higher) and at a point near k = (0.28, 1, 0.01) (2 valleys, 0.24 eV higher). Here k is in the reciprocal axes of the conventional cell. Valleys with a barrier of under 15 meV between them count as one. Where two bands cross, the interpolation can make the crossing look like a valley.", "The sums count the calculated bands' states within 1.2 eV of the band edges, with BoltzTraP2's limit on the Fermi function's argument (fd._FD_XMAX) set to 60. For the second set, our script finds the mean squared velocity at each energy in bins of 0.005 meV, on up to eight randomly shifted k-meshes.", "BoltzTraP2 interpolated the bands from 592 k-points that symmetry leaves distinct, and misses further points near the edges by about 1 meV. The crystal's lattice planes lie up to 8.3 Å apart, so each k-point near a band edge was put on a line of 12 across the zone, at right angles to those planes. As a check, the sums were repeated with lines of half as many, and with a Fourier series that is smoother from one line to the next, each time with other random shifts. That changes the given tables of Seebeck coefficients and conductivities by 2% or less, with a coefficient's size taken as at least 86 μV/K and at most 500.", "The values without an axis are for grains of all orientations side by side. In so low a symmetry the axes are the conductivity's principal ones, which are found anew at each doping and temperature. It can conduct under 5% as well along the third as it does at best, so the coefficient there is of little use."]}, "run_times": {"this_property": ["r²SCAN+SOC single point with band energies, 2 runs (16 atoms, 40 k-points): 29 s (bands at 56 k-points) and 74 s (bands at 179 k-points) on 16 vCPUs (AMD EPYC).", "r²SCAN+SOC single point with band energies, 2 runs (16 atoms, 40 k-points): 1.7 min (bands at 201 k-points) and 2.1 min (bands at 202 k-points) on 16 vCPUs (Intel Xeon).", "BoltzTraP2, band interpolation and Boltzmann transport, 3 runs (16 atoms, 12 bands): from 17 s (304 irreducible k-points) to 23 s (592 irreducible k-points) on 4 vCPUs (AMD EPYC), summing to 61 s.", "BoltzTraP2, band interpolation and search for valleys (16 atoms, 12 bands, 195 irreducible k-points): 2 s on 4 vCPUs (Intel Xeon).", "Together these used 93 vCPU-minutes."]}}